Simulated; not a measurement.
{"material": "amorphous Hf₅₇Al₃₆Zr₇ oxide", "nominal_atomic_percent": {"Al": 12.77, "Hf": 20.21, "O": 64.54, "Zr": 2.48}, "how_its_cells_were_made": "The learned potential PET-MAD-S 1.6 cooled 6 melts of about 102 atoms (starting temperature 3900 to 4500 K) at 86 to 99 K/ps, with its pressure corrected to DFT's, to 45% of their starting temperature, and then to 300 K in a few ps. VASP, in r²SCAN+rVV10 without spin, then relaxed each glass's atoms and volume at 0 K. Springs kept the hot anions from pairing. So fast a quench leaves more disorder than a real glass has, and the composition may really crystallise or unmix.", "cell": "Number 2 of 6. One cell's values scatter about the glass's.", "atoms_in_the_cell": {"Al": 14, "Hf": 21, "O": 67, "Zr": 2}, "structure": {"method": "A learned potential's quench, last relaxed in r²SCAN+rVV10 by our DFT code.", "cubic_cell_side_angstrom": 10.703, "positions_angstrom": {"Al": [[5.3, 5.16, 6.15], [0.72, 4.7, 8.86], [10.5, 0.64, 7.73], [2.02, 1.93, 8.8], [2.67, 5.01, 1.83], [6.16, 6.14, 3.81], [4.2, 9.89, 5.97], [4.36, 2.16, 6.5], [10.27, 5.25, 1.06], [0.46, 2.89, 0.53], [4.0, 3.95, 8.65], [1.58, 0.72, 2.68], [9.49, 10.11, 2.92], [3.37, 3.53, 4.07]], "Hf": [[8.66, 3.45, 6.78], [7.99, 5.09, 9.44], [8.36, 6.85, 6.0], [0.78, 8.57, 5.71], [1.55, 1.52, 5.44], [1.86, 8.5, 1.75], [8.32, 2.25, 0.91], [5.5, 3.98, 1.19], [5.64, 10.23, 0.51], [6.53, 9.04, 3.49], [2.69, 6.82, 7.85], [9.79, 7.28, 3.11], [9.29, 1.07, 5.12], [10.45, 8.09, 9.01], [10.56, 10.66, 0.12], [6.28, 1.44, 3.99], [3.14, 6.93, 4.31], [7.93, 7.82, 0.45], [3.03, 9.59, 9.39], [4.69, 7.03, 0.6], [5.82, 7.93, 8.28]], "O": [[8.71, 7.02, 9.36], [10.57, 4.38, 7.27], [3.81, 9.02, 0.59], [6.31, 6.42, 9.99], [6.81, 5.34, 5.29], [10.42, 2.85, 5.21], [5.07, 3.4, 9.93], [9.75, 3.51, 1.59], [10.12, 10.11, 8.8], [6.6, 2.59, 2.34], [2.61, 10.03, 2.75], [9.06, 1.42, 7.1], [8.42, 8.77, 2.32], [0.26, 10.57, 6.14], [9.84, 1.82, 10.25], [5.92, 0.05, 2.43], [1.25, 7.75, 3.8], [2.46, 3.37, 5.73], [4.47, 9.3, 7.66], [1.0, 1.86, 7.42], [6.11, 8.32, 1.53], [3.86, 3.71, 2.37], [7.63, 3.19, 8.46], [9.93, 4.78, 9.99], [9.9, 5.9, 4.68], [5.06, 3.81, 7.19], [3.61, 2.25, 8.22], [2.99, 8.67, 5.45], [10.04, 7.74, 6.91], [9.06, 0.56, 1.63], [3.85, 5.24, 0.39], [2.04, 4.97, 3.68], [4.49, 0.34, 9.8], [3.89, 7.51, 9.39], [7.65, 7.25, 4.05], [3.26, 0.69, 6.09], [4.34, 5.22, 4.65], [2.31, 2.01, 3.65], [8.0, 0.0, 4.04], [0.98, 6.46, 9.0], [9.46, 8.9, 10.7], [5.12, 7.61, 4.03], [7.09, 8.08, 6.82], [2.6, 4.86, 8.25], [3.19, 6.85, 2.18], [7.36, 3.98, 0.29], [1.34, 8.85, 10.46], [4.72, 6.48, 7.16], [4.79, 2.52, 4.76], [0.09, 0.67, 3.79], [0.21, 9.62, 1.97], [8.75, 6.23, 1.48], [8.13, 5.37, 7.37], [6.9, 1.05, 10.53], [5.78, 1.22, 7.07], [1.83, 6.44, 6.0], [1.12, 1.37, 1.15], [0.4, 6.8, 1.63], [1.34, 3.22, 9.69], [1.21, 4.44, 1.11], [5.54, 10.24, 4.87], [5.88, 5.72, 2.11], [9.84, 8.88, 4.43], [7.78, 2.46, 5.11], [1.7, 8.65, 7.83], [1.72, 0.4, 9.49], [6.57, 9.02, 9.85]], "Zr": [[0.78, 4.68, 5.36], [5.93, 1.81, 8.91]]}}, "density": {"method": "The volume that VASP's r²SCAN+rVV10 gave after the learned potential's quench.", "known_error": "It was 4% from the measured density (root mean square) in 45 oxide glasses and dense films.", "g_per_cm3": 7.29}, "thermal_conductivity": {"method": "Calculated by the harmonic theory of Allen and Feldman, in r²SCAN+rVV10 without spin, by our plane-wave PAW DFT code. That relaxed the cell's atoms again at its volume, to 0.003 eV/Å, and found its force constants by perturbation theory, at 500 eV and Γ. They were interpolated to 4×4×4 wavevectors, with the long-ranged forces of the Born charges. A mode's diffusivity sums its couplings to the others by the heat flux, and we gave that sum's delta function a Gaussian's standard deviation of 1.2 meV, which is four spacings of the lower half of the modes. The modes have Bose–Einstein statistics, and the structure is frozen at every temperature. Anharmonicity, the long free paths of sound waves, any electrons' heat and a film's interfaces are left out.", "known_error": "It usually reads low, and it failed its check on films. For about 55 bulk oxide glasses at room temperature, it gave a median 0.8 of the measured value, and 0.65 to 1.1 for eight in ten. About a quarter of those were measured as diffusivities, which we multiplied by our own heat capacities. For 19 oxide and nitride films the median was 0.8 too, but that range was 0.5 to 1.6, and it predicted the changes between one laboratory's films no better than assuming none. In–Zn and In–Ga–Zn oxides read 0.45 to 0.75, and no oxide of Hf or Zr could be checked. Other temperatures are nearly unchecked, and the cold values can be much lower still, as Si₃N₄'s was at 100 K.", "at_300_k_w_per_m_k": 0.884, "along_x_y_and_z_at_300_k_w_per_m_k": [0.822, 0.914, 0.917], "by_temperature_w_per_m_k": {"100 K": 0.383, "150 K": 0.562, "200 K": 0.703, "250 K": 0.808, "300 K": 0.884, "400 K": 0.982, "500 K": 1.04, "600 K": 1.07}}, "dielectric_response": {"method": "Perturbation theory in r²SCAN+rVV10 by our DFT code, on a shifted 2×2×2 mesh, with the ions' part from the harmonic modes at Γ. One soft mode can dominate that part in a cell.", "known_error": "These weren't themselves checked against measurements. In 356 oxide cells both constants were a median 2% above those of a method in VASP, whose static constant erred by about 25% against measured oxides. That one was 1.6 to 1.8 times too high for five of nine films with much La or Zr, and only 0.4 to 0.6 of the four highest measured constants, those of Nb₂O₅, SrTa₂O₆, LaLuO₃ and a bismuth borate.", "electronic_dielectric_constant": 3.87, "static_dielectric_constant": 16.6, "mean_born_charges_e": {"Al": 2.99, "Hf": 4.79, "O": -2.28, "Zr": 5.1}}, "run_times": ["r²SCAN+rVV10 relaxation, perturbation theory with a field and Allen–Feldman sums in our DFT code (104 atoms): 759 s on 16 vCPUs (AMD EPYC)."]}